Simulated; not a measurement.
{"material": "monolayer ZrS₃ on Bi(01-12)", "family": "contacts to monolayer semiconductors", "design": {"channel": "ZrS3", "contact": "Bi", "face": "(01-12)"}, "system": "monolayer ZrS₃ on Bi(01-12)", "channel": "ZrS₃", "contact": "Bi", "contact_structure": "arsenic type", "contact_face": "(01-12)", "method": "One unstrained sheet on a slab of the contact, relaxed in r²SCAN+rVV10 by our DFT code, with 0.1 eV of Gaussian smearing, from a structure that the learned potential PET-MAD had chosen and relaxed. The Fermi level and the electrostatic potential are from r²SCAN+rVV10 single points in our DFT code. The work of separation is from r²SCAN+rVV10 single points on the whole and its two parts, in our DFT code. The free sheet's HSE06 band edges, from our DFT code, with corrections for spin–orbit coupling and the k-mesh from r²SCAN+rVV10 in VASP 6.6.1 (our patched build), are placed by the electrostatic potential at the sheet's innermost atoms. The values are the cells' weighted mean. The sheet can shift the work function even of this contact's underside, so that is taken from a single point on each bare slab, with the contact's atoms left in place, in r²SCAN+rVV10 in our DFT code. The change in the vacuum level is counted from that bare underside too, so it includes any change that the sheet makes by moving the contact's top atoms.", "check_against_measurements": {"summary": "Against published spectra of 18 monolayers on clean conductors (such as those of Bruix et al.), hole barriers were 0.20 eV off (root mean square, and 0.64 at worst), and the change from one channel to another 0.13 eV off, while three monolayer transistors' electron barriers (Xing et al. and Liu et al.) were 0.16 to 0.63 eV under the calculated ones. The change from one contact to another is much less sure: in those spectra it was 0.23 eV off, no better than predicting no change (0.20), and in devices, mostly of thicker flakes that were calculated as one sheet, it was 0.34 eV off against 0.42, a gain that rests on one laboratory's series, with only 5 of 14 large calculated changes measured at half their size or more. One more measured contact gave no result, as its relaxation didn't settle. A later comparison, with one spectrum each of MoSSe, WSSe, PtTe₂, phosphorene, arsenene and PbI₂ (such as that of Sakano et al.), was worse: their hole barriers were 0.38 eV off (0.73 for phosphorene), and a change of channel 0.41 eV, against 0.73 for predicting none. Beyond those, only the dichalcogenides of Mo and W, PtSe₂, InSe and GaSe were compared. The other properties, the metallic compounds and most of the other contacts weren't.", "properties": {"electron barrier": {"bar": "missed, with an error of 0.23 eV in a change of contact in spectra, against 0.20 for predicting no change, though it met the bar in devices and, over all the spectra, for a change of channel", "least_change_taken_as_resolved": "0.45 eV"}, "hole barrier": {"bar": "missed, with an error of 0.23 eV in a change of contact in spectra, against 0.20 for predicting no change, though it met the bar in devices and, over all the spectra, for a change of channel", "least_change_taken_as_resolved": "0.45 eV"}}, "failed": {"a barrier's change between two contacts, against spectra": "an error in a change of 0.23 eV, against a bar of 0.40 and 0.20 for predicting no change, though it beat that against devices"}}, "limits": "This is an ideal, clean and static contact to an undoped sheet, unlike a metal that is evaporated straight onto one. The free sheet's edges are moved rigidly, which leaves out the contact's screening of the gap and the mixing of their states. Barriers read from transistors can be far lower. Only pure Fe, Co and Ni have spin, and no charge density wave is looked for, though a contact's free top layer can relax into one. A thin slab's work function and the change in its vacuum level swing with its thickness, and the sheet can settle differently on each slab. Here the two slabs' changes are 0.28 eV apart (6.9% of the work function).", "definitions": "The electron barrier is the sheet's conduction edge less the Fermi level, and the hole barrier the Fermi level less its valence edge. The spacing is between the two facing planes of atoms. The work of separation parts the two without letting either relax.", "free_sheet": {"structure": "ZrSe₃ type", "lattice_A": [3.635, 5.155], "ionisation_energy_eV": 6.634, "electron_affinity_eV": 4.61}, "values": {"electron_barrier_eV": 0.113, "hole_barrier_eV": 1.911, "work_function_of_slab_underside_eV": 4.075, "vacuum_level_change_on_adding_sheet_eV": 0.687, "rigid_work_of_separation_J_per_m2": 0.338, "spacing_between_outer_planes_A": 3.37}, "cells": [{"contact_thickness": "6 planes", "contact_strains": [-0.0113, -0.0148], "area_A2": 168.62, "weight": 0.5, "values": {"electron_barrier_eV": 0.129, "hole_barrier_eV": 1.895, "work_function_of_slab_underside_eV": 4.23, "vacuum_level_change_on_adding_sheet_eV": 0.546, "rigid_work_of_separation_J_per_m2": 0.334, "spacing_between_outer_planes_A": 3.451}, "largest_force_eV_per_A": 0.007, "structure_from_learned_potential": {"cell_A": [[-7.269, 5.155, 0.0], [-10.904, -15.464, 0.0], [0.0, 0.0, 29.981]], "symbols": ["Zr", "Zr", "S", "S", "S", "S", "S", "S", "Zr", "Zr", "S", "S", "S", "S", "S", "S", "Zr", "Zr", "S", "S", "S", "S", "S", "S", "Zr", "Zr", "S", "S", "S", "S", "S", "S", "Zr", "Zr", "S", "S", "S", "S", "S", "S", "Zr", "Zr", "S", "S", "S", "S", "S", "S", "Zr", "Zr", "S", "S", "S", "S", "S", "S", "Zr", "Zr", "S", "S", "S", "S", "S", "S", "Zr", "Zr", "S", "S", "S", "S", "S", "S", "Bi", "Bi", "Bi", "Bi", "Bi", "Bi", "Bi", "Bi", "Bi", "Bi", "Bi", "Bi", "Bi", "Bi", "Bi", "Bi", "Bi", "Bi", "Bi", "Bi", "Bi", "Bi", "Bi", "Bi", "Bi", "Bi", "Bi", "Bi", "Bi", "Bi", "Bi", "Bi", "Bi", "Bi", "Bi", "Bi", "Bi", "Bi", "Bi", "Bi", "Bi", "Bi", "Bi", "Bi", "Bi", "Bi", "Bi", "Bi"], "positions_A": [[-21.764, -9.253, 21.392], [-19.935, -6.676, 18.609], [-21.766, -7.693, 16.984], [-19.945, -8.22, 22.951], [-21.764, -5.623, 17.04], [-19.951, -5.144, 22.953], [-21.761, -6.682, 20.452], [-19.943, -4.102, 19.51], [-18.13, -9.256, 21.385], [-16.304, -6.674, 18.613], [-18.117, -7.708, 17.011], [-16.315, -8.227, 22.95], [-18.123, -5.638, 17.016], [-16.319, -5.144, 22.962], [-18.126, -6.679, 20.457], [-16.308, -4.1, 19.517], [-18.13, -4.104, 21.395], [-16.314, -1.519, 18.628], [-18.121, -2.552, 17.027], [-16.32, -3.076, 22.967], [-18.127, -0.482, 17.022], [-16.317, 0.015, 22.979], [-18.13, -1.524, 20.475], [-16.315, 1.054, 19.536], [-14.495, -9.26, 21.387], [-12.673, -6.672, 18.621], [-14.479, -7.698, 17.012], [-12.684, -8.23, 22.957], [-14.49, -5.625, 17.041], [-12.684, -5.143, 22.971], [-14.494, -6.683, 20.466], [-12.677, -4.1, 19.528], [-14.498, -4.106, 21.404], [-12.684, -1.523, 18.638], [-14.492, -2.538, 17.01], [-12.687, -3.075, 22.976], [-14.5, -0.468, 17.057], [-12.679, 0.021, 22.98], [-14.5, -1.526, 20.484], [-12.683, 1.055, 19.538], [-14.499, 1.054, 21.417], [-12.695, 3.63, 18.634], [-14.511, 2.595, 17.037], [-12.682, 2.089, 22.98], [-14.524, 4.668, 17.056], [-12.674, 5.181, 22.962], [-14.5, 3.632, 20.486], [-12.679, 6.212, 19.514], [-10.864, -4.103, 21.413], [-9.056, -1.525, 18.64], [-10.865, -2.569, 17.051], [-9.051, -3.071, 22.981], [-10.88, -0.498, 17.037], [-9.04, 0.025, 22.973], [-10.866, -1.522, 20.49], [-9.049, 1.056, 19.53], [-10.863, 1.056, 21.414], [-9.059, 3.63, 18.62], [-10.879, 2.574, 17.055], [-9.041, 2.094, 22.97], [-10.882, 4.646, 17.017], [-9.041, 5.176, 22.952], [-10.864, 3.634, 20.474], [-9.047, 6.21, 19.501], [-7.227, 1.058, 21.402], [-5.413, 3.634, 18.613], [-7.236, 2.586, 17.026], [-5.405, 2.094, 22.958], [-7.241, 4.657, 17.004], [-5.411, 5.169, 22.948], [-7.227, 3.635, 20.458], [-5.409, 6.207, 19.503], [-11.952, -9.176, 13.71], [-9.204, -5.325, 13.698], [-6.454, -1.458, 13.643], [-3.77, 2.378, 13.679], [-8.322, -11.765, 13.652], [-5.57, -7.91, 13.696], [-2.829, -4.035, 13.706], [-0.124, -0.172, 13.681], [-3.473, -1.098, 13.434], [-11.686, -12.708, 13.469], [-8.969, -8.835, 13.467], [-6.219, -4.977, 13.476], [-7.121, 1.48, 13.462], [-15.308, -10.143, 13.486], [-12.604, -6.25, 13.448], [-9.852, -2.399, 13.458], [-12.415, -6.01, 10.31], [-9.689, -2.143, 10.31], [-6.963, 1.723, 10.31], [-15.141, -9.876, 10.31], [-8.781, -8.587, 10.31], [-6.055, -4.721, 10.31], [-3.329, -0.855, 10.31], [-11.507, -12.453, 10.31], [-3.971, 2.1, 10.483], [-12.149, -9.498, 10.483], [-9.423, -5.632, 10.483], [-6.697, -1.766, 10.483], [-0.336, -0.477, 10.483], [-8.514, -12.075, 10.483], [-5.788, -8.209, 10.483], [-3.062, -4.343, 10.483], [-5.749, -8.153, 7.314], [-3.023, -4.287, 7.314], [-0.297, -0.421, 7.314], [-8.475, -12.019, 7.314], [-9.383, -5.576, 7.314], [-6.657, -1.71, 7.314], [-3.931, 2.157, 7.314], [-12.109, -9.442, 7.314], [-15.478, -10.353, 7.0], [-12.752, -6.486, 7.0], [-10.026, -2.62, 7.0], [-7.3, 1.246, 7.0], [-11.843, -12.93, 7.0], [-9.117, -9.064, 7.0], [-6.391, -5.198, 7.0], [-3.665, -1.332, 7.0]]}, "structure_after_dft": {"cell_A": [[-7.269, 5.155, 0.0], [-10.904, -15.464, 0.0], [0.0, 0.0, 29.981]], "symbols": ["Zr", "Zr", "S", "S", "S", "S", "S", "S", "Zr", "Zr", "S", "S", "S", "S", "S", "S", "Zr", "Zr", "S", "S", "S", "S", "S", "S", "Zr", "Zr", "S", "S", "S", "S", "S", "S", "Zr", "Zr", "S", "S", "S", "S", "S", "S", "Zr", "Zr", "S", "S", "S", "S", "S", "S", "Zr", "Zr", "S", "S", "S", "S", "S", "S", "Zr", "Zr", "S", "S", "S", "S", "S", "S", "Zr", "Zr", "S", "S", "S", "S", "S", "S", "Bi", "Bi", "Bi", "Bi", "Bi", "Bi", "Bi", "Bi", "Bi", "Bi", "Bi", "Bi", "Bi", "Bi", "Bi", "Bi", "Bi", "Bi", "Bi", "Bi", "Bi", "Bi", "Bi", "Bi", "Bi", "Bi", "Bi", "Bi", "Bi", "Bi", "Bi", "Bi", "Bi", "Bi", "Bi", "Bi", "Bi", "Bi", "Bi", "Bi", "Bi", "Bi", "Bi", "Bi", "Bi", "Bi", "Bi", "Bi"], "positions_A": [[-21.766, -9.253, 21.37], [-19.941, -6.68, 18.602], [-21.769, -7.723, 17.037], [-19.945, -8.218, 22.935], [-21.77, -5.653, 17.012], [-19.944, -5.135, 22.93], [-21.76, -6.677, 20.468], [-19.949, -4.104, 19.483], [-18.129, -9.255, 21.364], [-16.308, -6.678, 18.601], [-18.125, -7.721, 17.018], [-16.311, -8.22, 22.933], [-18.126, -5.649, 17.008], [-16.315, -5.139, 22.927], [-18.128, -6.679, 20.463], [-16.312, -4.1, 19.482], [-18.13, -4.101, 21.356], [-16.317, -1.52, 18.597], [-18.127, -2.571, 17.026], [-16.315, -3.068, 22.929], [-18.138, -0.5, 16.993], [-16.319, 0.015, 22.934], [-18.13, -1.523, 20.462], [-16.315, 1.054, 19.489], [-14.494, -9.256, 21.363], [-12.677, -6.681, 18.601], [-14.494, -7.708, 17.008], [-12.675, -8.219, 22.927], [-14.49, -5.636, 17.028], [-12.682, -5.138, 22.931], [-14.495, -6.681, 20.464], [-12.681, -4.103, 19.487], [-14.498, -4.103, 21.36], [-12.683, -1.526, 18.611], [-14.492, -2.538, 16.992], [-12.682, -3.068, 22.931], [-14.489, -0.469, 17.04], [-12.683, 0.016, 22.938], [-14.503, -1.527, 20.467], [-12.682, 1.054, 19.496], [-14.5, 1.051, 21.368], [-12.687, 3.632, 18.614], [-14.5, 2.616, 17.004], [-12.685, 2.087, 22.94], [-14.502, 4.688, 17.055], [-12.679, 5.175, 22.94], [-14.502, 3.629, 20.476], [-12.68, 6.21, 19.496], [-10.865, -4.102, 21.362], [-9.049, -1.523, 18.611], [-10.866, -2.58, 17.049], [-9.05, -3.069, 22.935], [-10.871, -0.509, 17.002], [-9.047, 0.019, 22.94], [-10.865, -1.522, 20.472], [-9.048, 1.053, 19.498], [-10.866, 1.055, 21.371], [-9.05, 3.629, 18.617], [-10.87, 2.574, 17.059], [-9.047, 2.09, 22.94], [-10.864, 4.646, 17.008], [-9.042, 5.176, 22.937], [-10.866, 3.634, 20.477], [-9.047, 6.208, 19.493], [-7.229, 1.053, 21.371], [-5.409, 3.633, 18.614], [-7.228, 2.611, 17.013], [-5.411, 2.091, 22.939], [-7.231, 4.682, 17.052], [-5.407, 5.174, 22.932], [-7.228, 3.63, 20.474], [-5.407, 6.209, 19.49], [-12.011, -9.259, 13.59], [-9.263, -5.417, 13.58], [-6.534, -1.557, 13.55], [-3.823, 2.316, 13.571], [-8.381, -11.846, 13.562], [-5.626, -7.995, 13.59], [-2.9, -4.122, 13.574], [-0.186, -0.256, 13.559], [-3.561, -1.196, 13.498], [-11.745, -12.798, 13.518], [-9.03, -8.928, 13.532], [-6.281, -5.078, 13.538], [-7.196, 1.369, 13.513], [-15.376, -10.224, 13.536], [-12.669, -6.344, 13.517], [-9.912, -2.501, 13.52], [-12.415, -6.01, 10.394], [-9.689, -2.143, 10.394], [-6.963, 1.723, 10.394], [-15.141, -9.876, 10.394], [-8.781, -8.587, 10.394], [-6.055, -4.721, 10.394], [-3.329, -0.855, 10.394], [-11.507, -12.453, 10.394], [-3.971, 2.1, 10.421], [-12.149, -9.498, 10.421], [-9.423, -5.632, 10.421], [-6.697, -1.766, 10.421], [-0.336, -0.477, 10.421], [-8.514, -12.075, 10.421], [-5.788, -8.209, 10.421], [-3.062, -4.343, 10.421], [-5.749, -8.153, 7.266], [-3.023, -4.287, 7.266], [-0.297, -0.421, 7.266], [-8.475, -12.019, 7.266], [-9.383, -5.576, 7.266], [-6.657, -1.71, 7.266], [-3.931, 2.157, 7.266], [-12.109, -9.442, 7.266], [-15.478, -10.353, 7.251], [-12.752, -6.486, 7.251], [-10.026, -2.62, 7.251], [-7.3, 1.246, 7.251], [-11.843, -12.93, 7.251], [-9.117, -9.064, 7.251], [-6.391, -5.198, 7.251], [-3.665, -1.332, 7.251]]}}, {"contact_thickness": "8 planes", "contact_strains": [-0.0113, -0.0148], "area_A2": 168.62, "weight": 0.5, "values": {"electron_barrier_eV": 0.097, "hole_barrier_eV": 1.927, "work_function_of_slab_underside_eV": 3.92, "vacuum_level_change_on_adding_sheet_eV": 0.828, "rigid_work_of_separation_J_per_m2": 0.343, "spacing_between_outer_planes_A": 3.29}, "largest_force_eV_per_A": 0.006, "structure_from_learned_potential": {"cell_A": [[-7.269, 5.155, 0.0], [-10.904, -15.464, 0.0], [0.0, 0.0, 33.118]], "symbols": ["Zr", "Zr", "S", "S", "S", "S", "S", "S", "Zr", "Zr", "S", "S", "S", "S", "S", "S", "Zr", "Zr", "S", "S", "S", "S", "S", "S", "Zr", "Zr", "S", "S", "S", "S", "S", "S", "Zr", "Zr", "S", "S", "S", "S", "S", "S", "Zr", "Zr", "S", "S", "S", "S", "S", "S", "Zr", "Zr", "S", "S", "S", "S", "S", "S", "Zr", "Zr", "S", "S", "S", "S", "S", "S", "Zr", "Zr", "S", "S", "S", "S", "S", "S", "Bi", "Bi", "Bi", "Bi", "Bi", "Bi", "Bi", "Bi", "Bi", "Bi", "Bi", "Bi", "Bi", "Bi", "Bi", "Bi", "Bi", "Bi", "Bi", "Bi", "Bi", "Bi", "Bi", "Bi", "Bi", "Bi", "Bi", "Bi", "Bi", "Bi", "Bi", "Bi", "Bi", "Bi", "Bi", "Bi", "Bi", "Bi", "Bi", "Bi", "Bi", "Bi", "Bi", "Bi", "Bi", "Bi", "Bi", "Bi", "Bi", "Bi", "Bi", "Bi", "Bi", "Bi", "Bi", "Bi", "Bi", "Bi", "Bi", "Bi", "Bi", "Bi", "Bi", "Bi"], "positions_A": [[-26.726, -16.838, 24.542], [-24.915, -14.269, 21.738], [-26.743, -15.309, 20.144], [-24.904, -15.798, 26.093], [-26.742, -13.238, 20.15], [-24.913, -12.718, 26.072], [-26.725, -14.265, 23.593], [-24.915, -11.687, 22.621], [-23.091, -16.836, 24.526], [-21.284, -14.265, 21.728], [-23.1, -15.311, 20.136], [-21.27, -15.799, 26.077], [-23.109, -13.241, 20.13], [-21.286, -12.725, 26.07], [-23.095, -14.263, 23.58], [-21.281, -11.685, 22.623], [-23.099, -11.687, 24.504], [-21.287, -9.104, 21.74], [-23.095, -10.132, 20.124], [-21.288, -10.657, 26.072], [-23.098, -8.06, 20.139], [-21.294, -7.578, 26.096], [-23.104, -9.11, 23.579], [-21.279, -6.531, 22.654], [-19.459, -16.838, 24.509], [-17.65, -14.259, 21.725], [-19.464, -15.296, 20.126], [-17.643, -15.805, 26.07], [-19.474, -13.223, 20.137], [-17.658, -12.73, 26.079], [-19.463, -14.264, 23.573], [-17.645, -11.685, 22.636], [-19.468, -11.689, 24.511], [-17.648, -9.104, 21.763], [-19.454, -10.13, 20.14], [-17.659, -10.662, 26.085], [-19.462, -8.058, 20.166], [-17.655, -7.575, 26.11], [-19.471, -9.111, 23.595], [-17.645, -6.532, 22.672], [-19.469, -6.537, 24.544], [-17.648, -3.955, 21.78], [-19.462, -4.983, 20.175], [-17.656, -5.507, 26.114], [-19.465, -2.911, 20.197], [-17.636, -2.406, 26.115], [-19.464, -3.956, 23.626], [-17.645, -1.378, 22.67], [-15.834, -11.691, 24.527], [-14.01, -9.106, 21.775], [-15.823, -10.134, 20.168], [-14.025, -10.664, 26.102], [-15.83, -8.062, 20.181], [-14.01, -7.568, 26.118], [-15.832, -9.112, 23.614], [-14.01, -6.532, 22.679], [-15.83, -6.534, 24.555], [-14.012, -3.956, 21.777], [-15.825, -4.994, 20.191], [-14.013, -5.499, 26.118], [-15.832, -2.92, 20.194], [-13.997, -2.402, 26.101], [-15.825, -3.955, 23.626], [-14.011, -1.378, 22.653], [-12.19, -6.53, 24.555], [-10.378, -3.958, 21.757], [-12.196, -5.002, 20.177], [-10.369, -5.492, 26.109], [-12.208, -2.931, 20.162], [-10.364, -2.402, 26.084], [-12.185, -3.953, 23.613], [-10.378, -1.379, 22.634], [-11.975, -9.241, 16.641], [-9.24, -5.379, 16.668], [-6.511, -1.509, 16.659], [-3.788, 2.353, 16.662], [-8.339, -11.821, 16.656], [-5.605, -7.95, 16.664], [-2.875, -4.09, 16.65], [-0.157, -0.219, 16.67], [-3.503, -1.121, 16.814], [-11.677, -12.706, 16.817], [-8.961, -8.844, 16.788], [-6.228, -4.978, 16.81], [-7.135, 1.462, 16.8], [-15.311, -10.142, 16.811], [-12.596, -6.265, 16.807], [-9.862, -2.399, 16.82], [-12.415, -6.01, 13.768], [-9.689, -2.143, 13.768], [-6.963, 1.723, 13.768], [-15.141, -9.876, 13.768], [-8.781, -8.587, 13.768], [-6.055, -4.721, 13.768], [-3.329, -0.855, 13.768], [-11.507, -12.453, 13.768], [-3.971, 2.1, 13.621], [-12.149, -9.498, 13.621], [-9.423, -5.632, 13.621], [-6.697, -1.766, 13.621], [-0.336, -0.477, 13.621], [-8.514, -12.075, 13.621], [-5.788, -8.209, 13.621], [-3.062, -4.343, 13.621], [-5.749, -8.153, 10.061], [-3.023, -4.287, 10.061], [-0.297, -0.421, 10.061], [-8.475, -12.019, 10.061], [-9.383, -5.576, 10.061], [-6.657, -1.71, 10.061], [-3.931, 2.157, 10.061], [-12.109, -9.442, 10.061], [-15.478, -10.353, 10.247], [-12.752, -6.486, 10.247], [-10.026, -2.62, 10.247], [-7.3, 1.246, 10.247], [-11.843, -12.93, 10.247], [-9.117, -9.064, 10.247], [-6.391, -5.198, 10.247], [-3.665, -1.332, 10.247], [-6.351, -5.142, 7.222], [-3.625, -1.276, 7.222], [-11.803, -12.874, 7.222], [-9.077, -9.008, 7.222], [-9.986, -2.564, 7.222], [-7.26, 1.302, 7.222], [-15.438, -10.296, 7.222], [-12.712, -6.43, 7.222], [-8.811, -12.496, 7.0], [-6.085, -8.63, 7.0], [-3.359, -4.764, 7.0], [-0.633, -0.898, 7.0], [-12.446, -9.919, 7.0], [-9.72, -6.052, 7.0], [-6.994, -2.186, 7.0], [-4.268, 1.68, 7.0]]}, "structure_after_dft": {"cell_A": [[-7.269, 5.155, 0.0], [-10.904, -15.464, 0.0], [0.0, 0.0, 33.118]], "symbols": ["Zr", "Zr", "S", "S", "S", "S", "S", "S", "Zr", "Zr", "S", "S", "S", "S", "S", "S", "Zr", "Zr", "S", "S", "S", "S", "S", "S", "Zr", "Zr", "S", "S", "S", "S", "S", "S", "Zr", "Zr", "S", "S", "S", "S", "S", "S", "Zr", "Zr", "S", "S", "S", "S", "S", "S", "Zr", "Zr", "S", "S", "S", "S", "S", "S", "Zr", "Zr", "S", "S", "S", "S", "S", "S", "Zr", "Zr", "S", "S", "S", "S", "S", "S", "Bi", "Bi", "Bi", "Bi", "Bi", "Bi", "Bi", "Bi", "Bi", "Bi", "Bi", "Bi", "Bi", "Bi", "Bi", "Bi", "Bi", "Bi", "Bi", "Bi", "Bi", "Bi", "Bi", "Bi", "Bi", "Bi", "Bi", "Bi", "Bi", "Bi", "Bi", "Bi", "Bi", "Bi", "Bi", "Bi", "Bi", "Bi", "Bi", "Bi", "Bi", "Bi", "Bi", "Bi", "Bi", "Bi", "Bi", "Bi", "Bi", "Bi", "Bi", "Bi", "Bi", "Bi", "Bi", "Bi", "Bi", "Bi", "Bi", "Bi", "Bi", "Bi", "Bi", "Bi"], "positions_A": [[-26.728, -16.841, 24.545], [-24.908, -14.271, 21.773], [-26.736, -15.29, 20.17], [-24.908, -15.801, 26.109], [-26.723, -13.219, 20.208], [-24.912, -12.719, 26.099], [-26.725, -14.266, 23.638], [-24.915, -11.687, 22.65], [-23.092, -16.838, 24.538], [-21.279, -14.26, 21.769], [-23.086, -15.326, 20.21], [-21.273, -15.803, 26.103], [-23.102, -13.254, 20.156], [-21.287, -12.724, 26.099], [-23.094, -14.26, 23.633], [-21.281, -11.685, 22.651], [-23.1, -11.685, 24.525], [-21.29, -9.112, 21.772], [-23.108, -10.16, 20.196], [-21.287, -10.654, 26.102], [-23.099, -8.088, 20.151], [-21.288, -7.57, 26.11], [-23.104, -9.104, 23.631], [-21.283, -6.532, 22.669], [-19.46, -16.841, 24.529], [-17.65, -14.26, 21.767], [-19.464, -15.277, 20.159], [-17.644, -15.804, 26.097], [-19.467, -13.204, 20.2], [-17.652, -12.725, 26.105], [-19.463, -14.266, 23.63], [-17.652, -11.686, 22.662], [-19.469, -11.69, 24.534], [-17.652, -9.106, 21.796], [-19.456, -10.101, 20.145], [-17.654, -10.655, 26.107], [-19.468, -8.033, 20.261], [-17.65, -7.57, 26.116], [-19.476, -9.116, 23.645], [-17.644, -6.531, 22.675], [-19.467, -6.536, 24.544], [-17.646, -3.958, 21.789], [-19.47, -4.97, 20.163], [-17.653, -5.5, 26.119], [-19.458, -2.898, 20.223], [-17.642, -2.41, 26.114], [-19.465, -3.958, 23.649], [-17.642, -1.377, 22.672], [-15.834, -11.685, 24.538], [-14.011, -9.106, 21.789], [-15.836, -10.178, 20.269], [-14.018, -10.655, 26.111], [-15.834, -8.109, 20.163], [-14.007, -7.565, 26.119], [-15.829, -9.103, 23.652], [-14.015, -6.532, 22.676], [-15.829, -6.53, 24.554], [-14.007, -3.955, 21.798], [-15.822, -4.993, 20.218], [-14.008, -5.495, 26.117], [-15.825, -2.918, 20.229], [-14.002, -2.407, 26.112], [-15.829, -3.955, 23.656], [-14.01, -1.378, 22.667], [-12.191, -6.531, 24.545], [-10.37, -3.95, 21.782], [-12.19, -4.998, 20.226], [-10.374, -5.495, 26.114], [-12.195, -2.928, 20.181], [-10.37, -2.409, 26.104], [-12.185, -3.951, 23.648], [-10.374, -1.375, 22.658], [-11.966, -9.226, 16.454], [-9.24, -5.346, 16.472], [-6.494, -1.488, 16.47], [-3.768, 2.369, 16.47], [-8.331, -11.795, 16.46], [-5.598, -7.936, 16.466], [-2.857, -4.07, 16.466], [-0.144, -0.192, 16.476], [-3.504, -1.136, 16.927], [-11.678, -12.71, 16.909], [-8.978, -8.852, 16.881], [-6.251, -4.997, 16.907], [-7.134, 1.452, 16.901], [-15.316, -10.156, 16.898], [-12.61, -6.29, 16.908], [-9.883, -2.402, 16.918], [-12.415, -6.01, 13.867], [-9.689, -2.143, 13.867], [-6.963, 1.723, 13.867], [-15.141, -9.876, 13.867], [-8.781, -8.587, 13.867], [-6.055, -4.721, 13.867], [-3.329, -0.855, 13.867], [-11.507, -12.453, 13.867], [-3.971, 2.1, 13.419], [-12.149, -9.498, 13.419], [-9.423, -5.632, 13.419], [-6.697, -1.766, 13.419], [-0.336, -0.477, 13.419], [-8.514, -12.075, 13.419], [-5.788, -8.209, 13.419], [-3.062, -4.343, 13.419], [-5.749, -8.153, 9.915], [-3.023, -4.287, 9.915], [-0.297, -0.421, 9.915], [-8.475, -12.019, 9.915], [-9.383, -5.576, 9.915], [-6.657, -1.71, 9.915], [-3.931, 2.157, 9.915], [-12.109, -9.442, 9.915], [-15.478, -10.353, 10.376], [-12.752, -6.486, 10.376], [-10.026, -2.62, 10.376], [-7.3, 1.246, 10.376], [-11.843, -12.93, 10.376], [-9.117, -9.064, 10.376], [-6.391, -5.198, 10.376], [-3.665, -1.332, 10.376], [-6.351, -5.142, 7.344], [-3.625, -1.276, 7.344], [-11.803, -12.874, 7.344], [-9.077, -9.008, 7.344], [-9.986, -2.564, 7.344], [-7.26, 1.302, 7.344], [-15.438, -10.296, 7.344], [-12.712, -6.43, 7.344], [-8.811, -12.496, 6.867], [-6.085, -8.63, 6.867], [-3.359, -4.764, 6.867], [-0.633, -0.898, 6.867], [-12.446, -9.919, 6.867], [-9.72, -6.052, 6.867], [-6.994, -2.186, 6.867], [-4.268, 1.68, 6.867]]}}], "notes_on_the_results": {"notes": ["in the first cell, the slab no longer has its crystal's structure, since two of its planes that were built 0.21 Å apart are now nearly level (0.03 Å apart)", "in the second cell, the slab no longer has its crystal's structure, since two of its planes that were built 0.21 Å apart have changed places, and lie 0.46 Å apart", "in the slab's own method the sheet's conduction edge lies at −0.10 eV from the Fermi level, so with 0.1 eV of smearing electrons enter that band and hold the Fermi level there; the electron barrier uses HSE06's edge with its spin–orbit shift, which lies at +0.21 eV from that one"]}, "run_times": ["starting structure from the learned potential PET-MAD, 2 runs (120 to 136 atoms): 71 to 96 s each on 16 vCPUs (AMD EPYC).", "r²SCAN+rVV10 relaxation in our DFT code, 2 runs (120 to 136 atoms): 761 to 903 s each on 60 vCPUs (AMD EPYC, Intel Xeon).", "r²SCAN+rVV10 single point in our DFT code, 2 runs (120 to 136 atoms): 145 to 185 s each on 60 vCPUs (AMD EPYC).", "r²SCAN+rVV10 single points on the whole and its two parts in our DFT code, 2 runs (120 to 136 atoms): 217 to 866 s each on 60 vCPUs (AMD EPYC, Intel Xeon).", "single point in r²SCAN+rVV10, in our DFT code, 2 runs (48 to 64 atoms): 59 to 100 s each on 16 vCPUs (AMD EPYC, Intel Xeon)."]}